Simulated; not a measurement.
{"formula": "RuRhAl2", "space_group": "P4/mmm", "property": "electric field gradients and quadrupole couplings", "method": {"name": "r²SCAN", "program": "dft", "known_error": "In our tests on 74 crystals, 83 quadrupole couplings of various elements lay typically 10% from the measured ones, and within 25% four times in five, though small ones can be far off."}, "notes": ["The gradients are for atoms at rest. Vzz is the tensor's principal value of largest size. A coupling is the size of eQVzz/h, for the isotope's tabulated quadrupole moment Q (Stone, IAEA, INDC(NDS)-0833, 2021)."], "caution": "Some of these results are doubtful; see the notes after them.", "values": {"sites": {"Ru": {"Vzz_1e21_V_per_m2": -5.85, "asymmetry": 0.0, "isotope": "101Ru", "quadrupole_coupling_size_MHz": 65.1, "highest_NQR_line_MHz": 19.5}, "Rh": {"Vzz_1e21_V_per_m2": 5.32, "asymmetry": 0.0}, "Al": {"Vzz_1e21_V_per_m2": 0.8, "asymmetry": 0.91, "Vzz_axis": "at right angles to c", "isotope": "27Al", "quadrupole_coupling_size_MHz": 2.84, "highest_NQR_line_MHz": 0.762}}}, "structure": {"cell": {"a": 4.202, "c": 2.989}, "sites": [["Ru", "1a", 0, 0, 0], ["Rh", "1c", 0.5, 0.5, 0], ["Al", "2e", 0, 0.5, 0.5]], "relaxed_in": "r²SCAN", "starting_structure": "a calculated one from the Open Quantum Materials Database"}, "ground_state": {"method": "r²SCAN", "program": "dft", "energy_above_hull_meV_per_atom": 8, "magnetic_order": "none"}, "notes_on_the_results": {"notes": ["By Löwdin's projections, Al's p orbital along the axis of Vzz holds 0.70 electrons, and the two across it 0.72 each on average. These counts move charge from anions to cations, so they compare only between sites with like neighbours, and to about 0.03 electron. In our tests an imbalance of under 0.2 electron followed the gradient poorly.", "At Ru and Rh, a coarser mesh of k-points may change the gradient by up to a quarter, or by 0.04 × 10²¹ V/m² where it is small.", "Where the asymmetry is near 1, Vzz's sign and axis say little.", "The remaining notes are on the crystal's structure and ground state.", "The crystal lies 8 meV per atom above another structure of this formula, one from the Materials Project in space group Fm-3m."]}, "run_times": {"this_property": ["r²SCAN single point with electric field gradients (4 atoms, 18,772 k-points): 11 s on 16 vCPUs (AMD EPYC).", "r²SCAN single point with electric field gradients (4 atoms, 7,200 k-points): 14 s on 4 vCPUs (AMD EPYC).", "r²SCAN single point (4 atoms, 3,872 k-points): 12 s on 4 vCPUs (AMD EPYC).", "Together these used 4.7 vCPU-minutes."]}}